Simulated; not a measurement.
{"formula": "BaPdH2Cl8", "space_group": "P-1", "property": "refractive index and optical absorption", "method": {"name": "r²SCAN+rVV10 by independent particles, moved to HSE06's gap, without excitons, local fields, phonons or spin–orbit coupling", "program": "dft", "known_error": "In our tests on 54 crystals with direct gaps over 1.2 eV, it missed the refractive index measured below the gap by 3% on average, while Abbe numbers were about a quarter too high, and absorption near the edge was often only half the measured."}, "notes": ["If this gap lies between the filled and the empty d levels of Pd, excitations within that shell can absorb light far below it.", "The onsets share the error of HSE06's gap. We have no test on such crystals, and in our tests on nine compounds of Pd, Pt or Ir without moments, none an oxide, fluoride or chloride, HSE06 missed the measured gap by 0.3 eV on average, either way.", "Coordinates of k are in the reciprocal axes of the conventional cell.", "The remaining notes are on the crystal's structure and ground state.", "In our tests on compounds of Rh, Ir, Pd, Pt or Au with oxygen or a halogen, the gap in r²SCAN+rVV10 was typically 30 to 50% narrower than HSE06's, which may itself be too wide."], "caution": "The crystal's structure or ground state is in some doubt; see the notes after the results.", "values": {"refractive_index_at_long_wavelengths": 2.09, "electronic_permittivity": 4.38, "refractive_index_at_589_nm": 2.26, "refractive_index_at_589_nm_by_polarisation": {"at 23° from c": 2.19, "at 33° from a": 2.27, "at 25° from b": 2.33}, "birefringence_at_long_wavelengths": 0.103, "birefringence_at_589_nm": 0.135, "abbe_number": null, "onset_of_direct_absorption_at_1_per_μm_eV": 2.6, "onset_above_band_gap_eV": 0.08, "onset_of_direct_absorption_at_10_per_μm_eV": 3.02, "direct_absorption_at_589_nm_per_μm": 0, "efficiency_of_an_ideal_solar_cell_0.5_μm_thick_by_direct_absorption_percent": 10.1}, "structure": {"cell": {"a": 5.968, "b": 7.169, "c": 6.339, "alpha": 85.65, "beta": 82.39, "gamma": 77.54}, "sites": [["Ba", "1a", 0, 0, 0], ["Pd", "1e", 0.5, 0.5, 0], ["H", "2i", 0.6259, 0.7974, 0.6057], ["Cl", "2i", 0.1379, 0.575, 0.1975], ["Cl", "2i", 0.2009, 1.111, 0.445], ["Cl", "2i", 0.3506, 0.6717, 0.7051], ["Cl", "2i", 0.4372, 0.2158, -0.1094]], "relaxed_in": "r²SCAN+rVV10", "starting_structure": "a calculated one from the Alexandria database"}, "ground_state": {"method": "r²SCAN+rVV10", "program": "dft", "energy_above_hull_meV_per_atom": 23, "magnetic_order": "none"}, "notes_on_the_results": {"notes": ["Every transition is moved up by 1.05 eV, which makes the least direct gap 2.59 eV, as in HSE06. The band gap in HSE06 is 2.52 eV, and without phonons nothing is absorbed between the two.", "The transition across r²SCAN+rVV10's least direct gap, at the zone-boundary point k = (0.5, 0, 0), is forbidden or nearly so: its Kane energy 2|p|²/m is under 0.01 eV. The first transition at that point whose mean Kane energy is 1 eV or more lies 2.85 eV higher.", "Some polarisation reaches 1 per μm at 2.59 eV, and at 2.97 eV all of them do, a spread of 0.38 eV. The first polarisation lies at 17° from c and the last at 22° from a, 88° apart.", "Up to 10 eV, the mean ε₂, smoothed by 0.1 eV, has peaks of 5.2 at 3.8 eV, 2.7 at 4.7 eV, 5.6 at 5.7 eV and 3.5 at 8.9 eV.", "The mean index rises by 0.2458 from 656 to 486 nm, for an Abbe number of 5.1, which doesn't count, since the crystal absorbs at or near those wavelengths.", "Sunlight (AM1.5G) offers 5.9 mA/cm² above the band gap of 2.52 eV, of which a film 500 nm thick on a mirror, with no reflection at its front, absorbs 5.0 by direct transitions. With only the radiative loss of a perfect absorber with that gap, a film's efficiency would be 10.1%.", "The remaining notes are on the crystal's structure and ground state.", "The crystal's relaxation moved far from the starting structure.", "The crystal's strongest bonds, judged by their lengths, formed layers before its relaxation, and now form a three-dimensional network."]}, "run_times": {"this_property": ["HSE06 single point with band energies (12 atoms, 60 k-points, bands at 7 k-points): 27 s on 16 vCPUs (Intel Xeon).", "r²SCAN+rVV10 single point with independent-particle optics (12 atoms, 72 k-points, 36-point k-mesh for the optics, 103 bands, k·p interpolation between the k-points): 24 s on 16 vCPUs (Intel Xeon).", "r²SCAN+rVV10 single point with independent-particle optics (12 atoms, 72 k-points, 1 k-point for the optics, 31 empty bands): 9 s on 16 vCPUs (AMD EPYC).", "Together these used 16 vCPU-minutes."]}}